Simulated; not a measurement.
{"formula": "TeBr2", "space_group": "P1", "property": "refractive index and optical absorption", "method": {"name": "r²SCAN+rVV10 by independent particles, moved to HSE06's gap, without excitons, local fields, phonons or spin–orbit coupling", "program": "dft", "known_error": "In our tests on 54 crystals with direct gaps over 1.2 eV, it missed the refractive index measured below the gap by 3% on average, while Abbe numbers were about a quarter too high, and absorption near the edge was often only half the measured."}, "notes": ["Local fields would lower the index and the absorption most for light polarised perpendicular to its chains. If p, d or f levels of Te form a band edge, spin–orbit coupling mixes them, which can shrink the spread between polarisations.", "The onsets share the error of HSE06's gap. In our tests on 150 semiconductors to which it gave 1 to 4 eV, HSE06 missed the measured gap by 0.3 eV on average, and was up to about 1 eV too narrow in ionic ones.", "Coordinates of k are in the reciprocal axes of the conventional cell.", "The remaining notes are on the crystal's structure and ground state.", "The gap of a halide in r²SCAN+rVV10 is typically 25 to 35% too narrow, by our tests.", "With spin–orbit coupling a gap in r²SCAN+rVV10 is usually too narrow, so it needn't be nearer the real one than the gap without."], "caution": "Some of these results are doubtful; see the notes after them.", "structure": {"cell": {"a": 4.118, "b": 6.902, "c": 8.139, "alpha": 65.84, "beta": 94.79, "gamma": 74.4}, "sites": [["Te", "1a", 0, 0, 0], ["Te", "1a", 0.2694, 0.3625, 0.8956], ["Br", "1a", -0.0185, 0.2655, 0.6132], ["Br", "1a", 0.3822, 0.3632, 0.2065], ["Br", "1a", 0.6739, 0.7247, 0.7743], ["Br", "1a", 1.1118, 0.8491, 0.3473]], "relaxed_in": "r²SCAN+rVV10", "starting_structure": "a calculated one from the Alexandria database"}, "values": {"refractive_index_at_long_wavelengths": 2.88, "electronic_permittivity": 8.34, "refractive_index_at_589_nm": 4.06, "refractive_index_at_589_nm_by_polarisation": {"at 17° from c": 3.21, "at 14° from b": 3.41, "at 32° from a": 5.55}, "birefringence_at_long_wavelengths": 0.409, "birefringence_at_589_nm": 2.341, "abbe_number": null, "onset_of_direct_absorption_at_1_per_μm_eV": 1.92, "onset_above_band_gap_eV": 0.0, "onset_of_direct_absorption_at_10_per_μm_eV": 2.11, "direct_absorption_at_589_nm_per_μm": 9.6, "efficiency_of_an_ideal_solar_cell_0.5_μm_thick_by_direct_absorption_percent": 24.3}, "ground_state": {"method": "r²SCAN+rVV10", "program": "dft", "energy_above_hull_meV_per_atom": 33, "magnetic_order": "none"}, "notes_on_the_results": {"notes": ["Every transition is moved up by 0.39 eV, which makes the least direct gap 1.92 eV, as in HSE06. That is also its band gap.", "The transition across r²SCAN+rVV10's least direct gap, at a point near k = (0.01, 0.34, 0.48), is allowed: its Kane energy 2|p|²/m is 1.47 eV, as a mean over polarisations.", "Some polarisation reaches 1 per μm at 1.92 eV, and at 2.15 eV all of them do, a spread of 0.23 eV. The first polarisation lies at 35° from a and the last at 8° from c, 85° apart.", "Up to 9 eV, the mean ε₂, smoothed by 0.1 eV, has peaks of 9.7 at 2.3 eV, 12 at 3.2 eV and 11 at 4.5 eV.", "Light of 589 nm lies above the direct gap, so the index there is the real part of a complex one, which we haven't tested and which can change fast with the wavelength. The mean index doesn't rise from 656 nm to 486, where it is 3.65 and 3.16, so it has no Abbe number.", "The mean indices, the absorption, its onsets and the efficiency are from n and k averaged over the three principal polarisations, whose permittivities are the eigenvalues of the complex tensor. The electronic permittivity is the mean of those eigenvalues in the static limit, and so needn't be the mean index squared. At 589 nm the three polarisations have indices of 3.23, 3.41 and 5.54, and coefficients 4πk/λ of 1.2, 0.54 and 27 per μm. The principal polarisations aren't all linear here, so their indices differ from those of linear ones, which give the birefringence. The onsets that are given for single polarisations are for linear ones, which needn't be these. Where the polarisations differ much, a real film or powder can be far from their mean, depending on its grains' size and orientation.", "Sunlight (AM1.5G) offers 16.6 mA/cm² above the band gap of 1.92 eV, of which a film 500 nm thick on a mirror, with no reflection at its front, absorbs 16.3. With only the radiative loss of a perfect absorber with that gap, a film's efficiency would be 24.3%.", "Spin–orbit coupling, which is left out, narrows the least direct gap by 0.36 eV, and may move the onsets by as much. The absorption at 589 nm could then be much stronger. A solar cell's efficiency could be far from this one.", "The remaining notes are on the crystal's structure and ground state.", "The crystal's relaxation moved far from the starting structure."]}, "run_times": {"this_property": ["HSE06 single point with band energies (6 atoms, 64 k-points, bands at 5 k-points): 21 s on 16 vCPUs (Intel Xeon).", "r²SCAN+rVV10 single point with independent-particle optics (6 atoms, 96 k-points, 65 bands, k·p interpolation between the k-points): 68 s on 4 vCPUs (Intel Xeon).", "r²SCAN+rVV10 single point with independent-particle optics (6 atoms, 96 k-points, 1 k-point for the optics, 13 empty bands): 57 s on 4 vCPUs (Intel Xeon).", "Together these used 14 vCPU-minutes."]}}